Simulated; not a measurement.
{"material": "YCu₅ on CdTe(001)", "family": "metallic compounds on III–V and II–VI semiconductors", "design": {"semiconductor": "CdTe", "face": "(001)", "contact": "YCu5"}, "name": "YCu₅ on CdTe(001)", "semiconductor": "CdTe", "semiconductor_face": "(001)", "contact": "YCu5", "contact_structure": "relaxed from COD 2106139", "contact_space_group": "P6/mmm", "spin": "none, so any magnetic order is left out", "terminating_element": null, "segregated_element": null, "method": "Periodic cells of alternating semiconductor and contact, each with two interfaces and its own orientation of the contact, which takes the strain. The learned potential PET-MAD chose each cell's endings and arrangement. Our DFT code then relaxed all but the semiconductor's middle in r²SCAN (PAW, 480 eV). A barrier joins r²SCAN's Fermi level to the bulk's HSE06 band edges through the electrostatic potential in that middle, with spin–orbit coupling in the valence edge. It and the interface energy are means of the cell's two interfaces. The interface energy is against the bulk semiconductor and the strained contact, whose strain energy is the learned potential's, at the chemical potentials given, which are in the middle of any range that is left free, and against the pure element for any added atoms. That with no reservoir has each cell at the potentials that favour it least, of those that the two crystals allow. A relaxation has settled once its forces are under 0.12 eV/Å and the next step promises under 0.03 eV, or once they are under 0.35 eV/Å and two steps have gained under 0.03 eV.", "check_against_measurements": {"summary": "This method failed its comparison with measurements on such contacts. Against 47 published barriers of cleanly laid contacts on III–V crystals, nearly all pure metals and two on an antimony-covered face, it was 0.30 eV off (root mean square), and 0.19 eV too low on average. The difference between two contacts on one crystal was 0.22 eV off, which is worse than the 0.17 eV of predicting none, though the difference between two semiconductors under one metal did beat that. These compounds, the ordered alloys and interface energies are unchecked. So these values are this method's, and aren't known to be a real contact's.", "properties": {}}, "notes": ["every interface is clean and at 0 K; the search lets the outer 3 to 4 Å of each crystal mix, which for a reactive metal can take up most or all of the contact, as that may be only 11 Å thick", "the search is short and can miss the lowest arrangement, and the barriers have no image lowering or band bending", "the k-mesh is shifted to leave out the zone's centre, so states at a band's very edge aren't sampled; a negative barrier means that the Fermi level lies in the band, and its size is rough", "VASP supplied the band edges' small steps from the k-mesh to the true extrema, and the spin–orbit shift", "the comparison with measurements above has no II–VI crystal; in a separate one, electron barriers on ZnS, ZnTe and CdTe were nearly 0.4 eV too low"], "caution": "Some of these results are doubtful; see the notes after them.", "electron_barrier_eV": 0.22, "hole_barrier_eV": 1.02, "hse06_band_gap_eV": 1.24, "interface_energy_J_per_m2": 0.1, "interface_energy_with_no_reservoir_J_per_m2": 0.57, "values_are": "means over the cells", "cells_without_a_result": 0, "barrier_standard_error_eV": 0.2, "barrier_standard_error_is": "from the difference between a cell's two interfaces", "chemical_potentials_against_the_elements_eV": {"Cd": -0.57, "Te": -0.57, "Y": -0.6, "Cu": -0.12}, "cells": [{"contact_face": "(10-11)", "contact_strains_percent": [2.8, -5.6], "area_angstrom2": 86.1, "formula": "Cd28Cu61Te33Y16", "electron_barrier_eV": 0.22, "hole_barrier_eV": 1.02, "interface_energy_J_per_m2": 0.1, "rough_electron_barriers_at_the_semiconductors_upper_and_lower_faces_from_the_field_in_its_middle_eV": [0.02, 0.42], "k_mesh": [4, 2, 1], "largest_force_eV_per_angstrom": 0.103, "relaxation_settled": true, "thickest_mixed_layer_angstrom": 2.7, "contact_atoms": 77, "contact_atoms_over_3.6_angstrom_from_the_semiconductors": 43, "structure_from_the_learned_potential": {"lattice_angstrom": [[4.639, 4.639, 0.0], [-9.278, 9.278, 0.0], [0.621, 0.081, 37.804]], "species": ["Cu", "Cu", "Cu", "Y", "Cu", "Y", "Y", "Cu", "Cu", "Cu", "Cu", "Cu", "Cu", "Cu", "Cu", "Cu", "Cu", "Cu", "Cu", "Cu", "Cu", "Cu", "Y", "Y", "Cu", "Cd", "Te", "Cd", "Te", "Y", "Te", "Te", "Y", "Cd", "Cd", "Te", "Te", "Te", "Te", "Cd", "Cd", "Cd", "Cd", "Te", "Te", "Te", "Te", "Cd", "Cd", "Cd", "Cd", "Te", "Te", "Te", "Te", "Cd", "Cd", "Cd", "Cd", "Te", "Te", "Te", "Te", "Cd", "Cd", "Cd", "Cd", "Te", "Te", "Te", "Te", "Cd", "Cd", "Cd", "Cd", "Te", "Te", "Te", "Te", "Cd", "Cd", "Cd", "Cd", "Y", "Te", "Te", "Te", "Te", "Cu", "Cu", "Y", "Y", "Te", "Cu", "Cu", "Cu", "Cu", "Cu", "Cu", "Cu", "Cu", "Cu", "Cu", "Cu", "Cu", "Cu", "Y", "Y", "Cu", "Y", "Cu", "Cu", "Cu", "Cu", "Cu", "Cu", "Cu", "Cu", "Cu", "Cu", "Y", "Y", "Y", "Cu", "Cu", "Cu", "Cu", "Cu", "Cu", "Cu", "Cu", "Cu", "Cu", "Cu", "Cu", "Cu", "Cu", "Cu"], "cartesian_positions_angstrom": [[-4.697, 6.11, -16.252], [-2.354, 5.342, -16.134], [-6.973, 6.979, -16.21], [-0.062, 7.7, -15.988], [-4.704, 12.273, -16.028], [-4.765, 9.201, -16.009], [-0.048, 1.474, -15.856], [2.258, 3.822, -15.889], [-0.049, 4.664, -15.878], [-2.806, 7.412, -15.146], [-7.5, 8.895, -14.923], [1.898, 5.955, -14.9], [-1.985, 9.735, -14.907], [-1.849, 3.582, -14.523], [-6.482, 11.146, -14.525], [-5.378, 7.057, -14.13], [-3.766, 5.233, -13.982], [3.889, 4.074, -13.917], [-1.246, 5.973, -13.895], [-3.586, 8.472, -13.236], [-1.171, 8.533, -13.169], [-5.866, 9.19, -13.079], [-3.384, 11.354, -12.988], [0.852, 4.021, -13.012], [-8.128, 10.032, -12.786], [-1.237, 1.657, -12.631], [-6.167, 11.702, -11.864], [0.844, 7.216, -12.666], [-1.924, 4.74, -11.637], [-4.566, 6.365, -11.296], [-2.466, 9.017, -10.929], [-6.954, 8.452, -10.729], [4.198, 4.666, -10.075], [0.749, 5.351, -10.048], [-4.58, 9.322, -8.94], [-0.038, 2.533, -8.447], [-4.544, 6.671, -8.149], [0.074, 7.37, -8.265], [-4.755, 11.837, -7.904], [-2.229, 11.59, -6.508], [2.01, 2.312, -6.508], [-2.334, 2.326, -6.62], [-2.095, 6.902, -6.577], [-6.959, 9.278, -4.92], [2.32, 4.639, -4.92], [-2.32, 4.639, -4.92], [-2.32, 9.278, -4.92], [0.0, 9.278, -3.28], [-4.639, 9.278, -3.28], [4.639, 4.639, -3.28], [0.0, 4.639, -3.28], [-4.639, 6.959, -1.64], [-4.639, 11.598, -1.64], [0.0, 2.32, -1.64], [0.0, 6.959, -1.64], [-2.32, 2.32, 0.0], [-2.32, 6.959, 0.0], [-2.32, 11.598, 0.0], [2.32, 2.32, 0.0], [-2.32, 4.639, 1.64], [-2.32, 9.278, 1.64], [-6.959, 9.278, 1.64], [2.32, 4.639, 1.64], [4.639, 4.639, 3.28], [0.0, 4.639, 3.28], [0.0, 9.278, 3.28], [-4.639, 9.278, 3.28], [0.0, 2.32, 4.92], [0.0, 6.959, 4.92], [-4.639, 6.959, 4.92], [-4.639, 11.598, 4.92], [-2.328, 11.612, 6.541], [2.338, 2.324, 6.534], [2.278, 7.06, 6.509], [-2.29, 6.984, 6.56], [2.241, 4.691, 8.047], [-2.304, 4.687, 8.224], [-6.71, 9.177, 8.36], [-2.108, 9.402, 8.42], [0.024, 3.342, 9.222], [-0.021, 0.614, 9.545], [-4.166, 7.998, 9.906], [-4.331, 4.982, 10.204], [-2.508, 11.753, 10.61], [-5.459, 12.124, 11.072], [-0.064, 6.412, 11.454], [-0.278, 2.388, 12.376], [-2.839, 9.414, 12.544], [-0.286, 8.86, 12.651], [-2.703, 3.289, 12.745], [-2.861, 6.406, 12.715], [2.136, 4.765, 12.758], [-6.826, 8.781, 13.171], [-4.966, 12.329, 13.626], [-0.791, 4.623, 13.676], [-5.581, 6.325, 13.768], [0.158, 6.867, 14.175], [-4.489, 8.499, 14.338], [0.24, 0.705, 14.323], [-3.456, 10.713, 14.764], [-3.545, 4.48, 14.702], [1.06, 2.93, 14.734], [3.035, 4.222, 15.591], [-3.923, 6.594, 15.708], [0.748, 5.054, 15.672], [-1.596, 5.798, 15.663], [-1.61, 8.852, 15.7], [-1.619, 2.709, 15.675], [-3.974, 12.763, 15.825], [-6.23, 10.527, 15.775], [-6.218, 7.378, 15.866], [0.338, 7.146, 16.689], [0.314, 1.007, 16.788], [-4.316, 8.744, 16.78], [-3.358, 4.727, 17.196], [1.256, 3.244, 17.241], [-3.365, 10.958, 17.263], [-2.428, 6.944, 17.678], [2.244, 5.436, 17.663], [-7.12, 8.602, 17.767], [-5.156, 6.809, 18.695], [-0.468, 5.244, 18.744], [-5.187, 12.981, 18.778], [-0.505, 8.313, 18.652], [-0.518, 2.148, 18.776], [-5.175, 9.913, 18.776], [-2.857, 9.086, 18.692], [-2.834, 2.866, 18.734], [-7.479, 10.735, 18.777], [-3.196, 4.998, 19.662], [1.362, 3.498, 19.915], [-3.252, 11.222, 19.745], [-2.274, 7.255, 20.157], [2.343, 5.715, 20.323], [-7.012, 8.888, 20.248], [-1.382, 9.5, 20.552], [-1.32, 3.288, 20.76], [-6.037, 11.092, 20.786]]}, "structure_relaxed_in_r2scan": {"lattice_angstrom": [[4.639, 4.639, 0.0], [-9.278, 9.278, 0.0], [0.664, 0.1, 37.822]], "species": ["Cu", "Cu", "Cu", "Y", "Cu", "Y", "Y", "Cu", "Cu", "Cu", "Cu", "Cu", "Cu", "Cu", "Cu", "Cu", "Cu", "Cu", "Cu", "Cu", "Cu", "Cu", "Y", "Y", "Cu", "Cd", "Te", "Cd", "Te", "Y", "Te", "Te", "Y", "Cd", "Cd", "Te", "Te", "Te", "Te", "Cd", "Cd", "Cd", "Cd", "Te", "Te", "Te", "Te", "Cd", "Cd", "Cd", "Cd", "Te", "Te", "Te", "Te", "Cd", "Cd", "Cd", "Cd", "Te", "Te", "Te", "Te", "Cd", "Cd", "Cd", "Cd", "Te", "Te", "Te", "Te", "Cd", "Cd", "Cd", "Cd", "Te", "Te", "Te", "Te", "Cd", "Cd", "Cd", "Cd", "Y", "Te", "Te", "Te", "Te", "Cu", "Cu", "Y", "Y", "Te", "Cu", "Cu", "Cu", "Cu", "Cu", "Cu", "Cu", "Cu", "Cu", "Cu", "Cu", "Cu", "Cu", "Y", "Y", "Cu", "Y", "Cu", "Cu", "Cu", "Cu", "Cu", "Cu", "Cu", "Cu", "Cu", "Cu", "Y", "Y", "Y", "Cu", "Cu", "Cu", "Cu", "Cu", "Cu", "Cu", "Cu", "Cu", "Cu", "Cu", "Cu", "Cu", "Cu", "Cu"], "cartesian_positions_angstrom": [[-4.723, 6.091, -16.28], [-2.362, 5.335, -16.185], [-6.985, 6.948, -16.214], [-0.059, 7.708, -16.03], [-4.718, 12.247, -16.023], [-4.802, 9.17, -16.008], [-0.052, 1.465, -15.879], [2.25, 3.81, -15.884], [-0.051, 4.673, -15.924], [-2.82, 7.396, -15.225], [-7.519, 8.873, -14.939], [1.908, 5.978, -14.945], [-2.052, 9.671, -14.959], [-1.8, 3.594, -14.576], [-6.466, 11.1, -14.524], [-5.382, 6.958, -14.11], [-3.654, 5.28, -13.995], [3.862, 4.065, -13.934], [-1.244, 6.008, -13.923], [-3.529, 8.415, -13.273], [-1.07, 8.954, -13.057], [-5.848, 9.113, -13.103], [-3.37, 11.342, -13.004], [0.859, 4.089, -13.06], [-8.131, 10.025, -12.827], [-1.238, 1.682, -12.698], [-6.167, 11.749, -11.898], [0.799, 7.313, -12.761], [-1.853, 4.786, -11.634], [-4.532, 6.415, -11.276], [-2.502, 8.968, -10.922], [-6.958, 8.447, -10.727], [4.18, 4.67, -10.05], [0.847, 5.381, -10.095], [-4.627, 9.312, -8.968], [-0.055, 2.516, -8.394], [-4.565, 6.668, -8.118], [0.07, 7.353, -8.27], [-4.759, 11.81, -7.895], [-2.245, 11.589, -6.507], [2.011, 2.311, -6.508], [-2.344, 2.324, -6.629], [-2.103, 6.905, -6.594], [-6.959, 9.278, -4.92], [2.32, 4.639, -4.92], [-2.32, 4.639, -4.92], [-2.32, 9.278, -4.92], [0.0, 9.278, -3.28], [-4.639, 9.278, -3.28], [4.639, 4.639, -3.28], [0.0, 4.639, -3.28], [-4.639, 6.959, -1.64], [-4.639, 11.598, -1.64], [0.0, 2.32, -1.64], [0.0, 6.959, -1.64], [-2.32, 2.32, 0.0], [-2.32, 6.959, 0.0], [-2.32, 11.598, 0.0], [2.32, 2.32, 0.0], [-2.32, 4.639, 1.64], [-2.32, 9.278, 1.64], [-6.959, 9.278, 1.64], [2.32, 4.639, 1.64], [4.639, 4.639, 3.28], [0.0, 4.639, 3.28], [0.0, 9.278, 3.28], [-4.639, 9.278, 3.28], [0.0, 2.32, 4.92], [0.0, 6.959, 4.92], [-4.639, 6.959, 4.92], [-4.639, 11.598, 4.92], [-2.335, 11.628, 6.556], [2.332, 2.317, 6.557], [2.284, 7.061, 6.52], [-2.294, 6.999, 6.562], [2.226, 4.692, 8.021], [-2.302, 4.702, 8.188], [-6.684, 9.184, 8.333], [-2.108, 9.404, 8.4], [0.024, 3.323, 9.208], [-0.035, 0.624, 9.524], [-4.15, 7.99, 9.875], [-4.295, 4.994, 10.201], [-2.476, 11.73, 10.613], [-5.436, 12.136, 11.085], [-0.078, 6.339, 11.492], [-0.326, 2.365, 12.455], [-2.809, 9.407, 12.553], [-0.29, 8.869, 12.617], [-2.729, 3.327, 12.674], [-2.892, 6.429, 12.715], [2.135, 4.737, 12.801], [-6.826, 8.793, 13.149], [-5.003, 12.273, 13.657], [-0.812, 4.64, 13.671], [-5.623, 6.338, 13.797], [0.148, 6.876, 14.177], [-4.528, 8.526, 14.33], [0.224, 0.671, 14.335], [-3.461, 10.687, 14.804], [-3.565, 4.476, 14.683], [1.059, 2.897, 14.759], [3.025, 4.196, 15.611], [-3.932, 6.608, 15.688], [0.751, 5.058, 15.659], [-1.611, 5.806, 15.662], [-1.593, 8.879, 15.765], [-1.629, 2.736, 15.709], [-3.971, 12.766, 15.839], [-6.24, 10.522, 15.863], [-6.221, 7.347, 15.921], [0.33, 7.135, 16.683], [0.284, 1.002, 16.796], [-4.318, 8.745, 16.777], [-3.362, 4.73, 17.191], [1.246, 3.239, 17.247], [-3.398, 10.969, 17.279], [-2.423, 6.929, 17.677], [2.267, 5.411, 17.676], [-7.13, 8.571, 17.804], [-5.144, 6.814, 18.721], [-0.452, 5.238, 18.748], [-5.162, 13.006, 18.848], [-0.495, 8.319, 18.641], [-0.506, 2.151, 18.785], [-5.175, 9.908, 18.778], [-2.855, 9.09, 18.691], [-2.825, 2.859, 18.71], [-7.479, 10.724, 18.789], [-3.182, 4.994, 19.647], [1.386, 3.513, 19.909], [-3.244, 11.226, 19.753], [-2.26, 7.246, 20.128], [2.347, 5.736, 20.328], [-6.988, 8.889, 20.27], [-1.368, 9.486, 20.544], [-1.286, 3.283, 20.763], [-6.002, 11.091, 20.8]]}}], "notes_on_the_results": {"notes": ["in cell 1 the two interfaces together are rich in the semiconductor's anions, as the search could choose among a face's endings and add atoms; a real contact with fewer to draw on could have another barrier", "at electron barriers under 0.12 eV the Fermi level is inside r²SCAN's own conduction band, whose electrons may hold the barrier up", "in its cell the two crystals have mixed, so the interface isn't abrupt: the barrier there is that of the mixed layer found, and not of the contact's own crystal and face, and the interface energy includes the heat of that reaction, as far as this thin cell and short search let it go", "the search could add or remove atoms at the chemical potentials given, as if from a reservoir, and the interface energy includes what that gained; had the two crystals been their only source, with pure elements left over, the same cells would give 0.57 J/m², or less if those elements reacted in turn", "the calculated gap is 0.2 to 0.4 eV narrower than the measured one"]}, "run_times": ["structure search with the learned potential PET-MAD (138 atoms): 868 s on 16 vCPUs (AMD EPYC).", "r²SCAN relaxation in our DFT code (138 atoms): 254 s on 16 vCPUs (AMD EPYC).", "r²SCAN single point in our DFT code (138 atoms): 2,037 s on 16 vCPUs (AMD EPYC)."]}